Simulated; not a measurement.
{"formula": "KHgAlF6", "space_group": "P-31c", "property": "relaxed structure and formation energy", "method": {"name": "r²SCAN", "program": "dft", "known_error": "On oxides and halides in our tests, it missed measured formation enthalpies by 0.07 eV per atom and volumes by 1% on average. Its competing phases and elements may have used any of our builds. Put on one zero, their energies agreed within 0.13 meV per atom in nine of ten, but about one magnetic run in fifty ended in another state."}, "notes": ["A learned potential took the relaxation's first steps, and DFT finished it. No distortion of lower symmetry was looked for, except any that an order of spins or orbitals brings, so the crystal may be unstable against one.", "The values with spin–orbit coupling rest on a further run, with no atom moved. All the others leave it out.", "The hull is built from a list of measured and predicted phases of these elements, in the same method. Most of those were relaxed by a learned potential and then loosely by DFT, which in a few left the potential's cell as it was.", "The formation energy is relative to bcc K, solid Hg, fcc Al and F₂ molecules.", "Our list of phases has no other structure of this formula, so none was compared.", "The gap of a halide in r²SCAN is typically 25 to 35% too narrow, by our tests.", "With spin–orbit coupling a gap in r²SCAN is usually too narrow, so it needn't be nearer the real one than the gap without."], "structure": {"cell": {"a": 5.629, "c": 10.503}, "sites": [["K", "2b", 0, 0, 0], ["Hg", "2c", "1/3", "2/3", 0.25], ["Al", "2d", "2/3", "1/3", 0.25], ["F", "12i", 0.064, 0.4064, 0.6512]], "relaxed_in": "r²SCAN", "before_relaxation": {"source": "a calculated one from the Alexandria database", "space_group": "P-31c", "cell": {"a": 5.723, "c": 10.565}, "sites": [["K", "2b", 0, 0, 0], ["Hg", "2c", "1/3", "2/3", 0.25], ["Al", "2d", "2/3", "1/3", 0.25], ["F", "12i", 0.0646, 0.4079, 0.6504]]}}, "values": {"formation_energy_eV_per_atom": -2.942, "energy_above_hull_meV_per_atom": 32, "cohesive_energy_eV_per_atom": 4.07, "band_gap_eV": 3.85, "gap_is_direct": true, "least_direct_gap_eV": 3.85, "density_g_per_cm3": 4.39, "volume_Å3_per_atom": 16.01, "magnetic_order": "none", "formation_energy_with_spin_orbit_eV_per_atom": -2.935, "band_gap_with_spin_orbit_eV": 3.68, "least_direct_gap_with_spin_orbit_eV": 3.68, "dimensions_of_bonding": 3, "is_polar": false, "nearest_neighbours_Å": {"Al–F": 1.82, "Hg–F": 2.31, "K–F": 2.66}, "neighbours": {"K": "6 F at 2.66 Å [KF₆ octahedron]", "Hg": "6 F at 2.31 Å", "Al": "6 F at 1.82 Å [AlF₆ octahedron]", "F": "1 Al at 1.82 Å, 1 Hg at 2.31 Å (Al–F–Hg 103°) and 1 K at 2.66 Å"}, "shortest_distances_of_other_pairs_Å": {"Hg–Al": 3.25}, "lowest_mixture_of_other_formulas": [{"formula": "KAlF4", "space_group": "P2_1/m", "share_of_atoms": 0.667, "formation_energy_eV_per_atom": -3.653, "structure_is_from": "the Materials Project"}, {"formula": "HgF2", "space_group": "Fm-3m", "share_of_atoms": 0.333, "formation_energy_eV_per_atom": -1.614, "structure_is_from": "the Materials Project"}], "energy_above_that_mixture_meV_per_atom": 32}, "notes_on_the_results": {"notes": ["Through its 6 F, Hg shares edges with 3 Al. Through its 6 F, Al shares edges with 3 Hg. That count leaves out K.", "No moments survive from a start with parallel spins.", "The band gap is direct, at Γ."]}, "run_times": {"relaxation_and_ground_state": ["The learned potential PET-MAD, first guess at the structure, which DFT may not use (18 atoms): 22 s on 4 vCPUs (AMD EPYC).", "r²SCAN single point, 3 runs (18 atoms): from 9 s (32 k-points) to 22 s (196 k-points) on 4 vCPUs (Intel Xeon), summing to 50 s.", "r²SCAN relaxation (18 atoms, 48 k-points, 5 steps): 20 s on 4 vCPUs (Intel Xeon).", "r²SCAN single point with band energies, 2 runs (18 atoms, 48 k-points): 9 s (bands at 3 k-points) and 17 s (bands at 35 k-points) on 4 vCPUs (Intel Xeon).", "r²SCAN+SOC single point with band energies, 2 runs (18 atoms, 32 k-points): 5 s (with a search for the band edges over many further k-points) and 8 s (bands at 6 k-points) on 16 vCPUs.", "Together these used 11 vCPU-minutes."]}}